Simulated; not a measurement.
{"formula": "Sc2MgAg3", "space_group": "P-3m1", "property": "optical response and colour of a metal", "method": {"name": "r²SCAN", "program": "dft", "known_error": "In our tests on 21 metals, its reflectance near 633 nm missed the measured one by 4 percentage points in the median, but by 19 to 28 in copper, TiN and AuAl₂, and in an earlier test by 38 in VN."}, "notes": ["The spectrum is that of independent particles, without local fields or spin–orbit coupling. The free electrons' damping isn't calculated, but taken as 0.1 eV. The transitions between bands are smeared by 0.1 eV, and their lifetimes, which would smooth peaks and dips, are left out.", "A reflectance is a flat surface's at normal incidence, and the colour is that of its mirror reflection in daylight. They and ε are means over polarisations. The film is free-standing and has that mean ε, and the sunlight is AM1.5G. The sphere is far smaller than the wavelength, and a value for a range is a mean over photon energy.", "r²SCAN puts the filled d bands of Ag too high, so any transitions from them begin too low, in a true metal by some tenths of an eV.", "The lowest plasmon is taken as the first energy at which ε₁ rises through zero with an ε₂ under 2, or under 5 if that zero is sharp. The strongest peak of energy loss can lie far higher. Over 8 eV ε₁ often grazes zero, so the plasmon can be many eV wide, and another zero could have counted. Its energy hasn't been tested against measurement."], "values": {"unscreened_plasma_energy_of_free_electrons_eV": 3.78, "polarisation_of_plasmon_and_onset": "none, as they are those of the mean ε", "lowest_plasmon_eV": 11.05, "interband_onset_eV": null, "reflectance_percent": {"450 nm": 43, "550 nm": 44, "633 nm": 52, "650 nm": 55}, "permittivity_at_633_nm": {"ε1": -4.1, "ε2": 8.1}, "interband_ε2": {"0.5 eV": 95, "0.75 eV": 31, "1 eV": 16, "1.25 eV": 11, "1.5 eV": 9.4, "2 eV": 7.9, "3 eV": 7.8, "5 eV": 6.9}, "plasmonic_quality_−ε1/ε2_at_633_nm": 0.5, "colour_CIELAB": {"L*": 73, "a*": 4, "b*": 2, "C*": 5}, "sunlight_absorbed_by_an_opaque_piece_percent": 37, "daylight_through_a_10_nm_film_percent": 44, "width_of_hyperbolic_range_eV": 0.0, "absorption_of_a_small_sphere_in_water_um2_per_um3": {"400 to 700 nm": 29, "700 to 1350 nm": 7.4}, "mean_interband_ε2_from_800_to_2500_nm": 24}, "structure": {"cell": {"a": 4.774, "c": 11.717}, "sites": [["Sc", "1a", 0, 0, 0], ["Sc", "1b", 0, 0, 0.5], ["Sc", "2d", "1/3", "2/3", 0.1718], ["Mg", "2d", "1/3", "2/3", 0.6667], ["Ag", "2c", 0, 0, 0.2508], ["Ag", "2d", "1/3", "2/3", 0.4193], ["Ag", "2d", "1/3", "2/3", 0.9196]], "relaxed_in": "r²SCAN", "starting_structure": "a guess, made by putting other elements into a known structure and scaling its cell"}, "ground_state": {"method": "r²SCAN", "program": "dft", "energy_above_hull_meV_per_atom": 4, "magnetic_order": "none"}, "notes_on_the_results": {"notes": ["The mean ε₁ first rises through zero at 3.54 eV, but with an ε₂ of 6.0 that is too damped to count as a plasmon. The lowest zero that is sharp, or has little loss, is the plasmon at 11.05 eV.", "Up to 8 eV, the mean ε₂ of the transitions between bands has a local peak of 9.8 at 5.4 eV. It is already over 1 at 0.3 eV, the lowest energy that is looked at, so no onset is given. A clear window, in which it stays under 1 just above the plasmon, is looked for only where the plasmon lies under 5 eV.", "At 633 nm, depending on the polarisation, it reflects 51% across c and 55% along c, a contrast of 4 points.", "The absorption of a small sphere of it in water has no strong, clear peak between 0.5 and 5 eV. The sphere's plasmon needs ε₁ near −3.5 and a small ε₂.", "From 3.46 eV to 3.82 eV, ε₁ is negative for one polarisation and positive for another, and that is the widest of several such stretches. But to count as hyperbolic it has to be larger in size than ε₂ in both, and no such range is 0.05 eV wide. Within that stretch it comes nearest at 3.61 eV, where ε is 0.58 + 6.0i across c and −0.55 + 5.9i along c."]}, "run_times": {"this_property": ["r²SCAN single point with independent-particle optics (12 atoms, 243 k-points, 178 bands, k·p interpolation between the k-points): 2.1 min on 4 vCPUs (Intel Xeon)."]}}